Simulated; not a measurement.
{"formula": "CrAl14", "space_group": "P4_2/mnm", "property": "electric field gradients and quadrupole couplings", "method": {"name": "r²SCAN", "program": "dft", "known_error": "In our tests on 74 crystals, none a known magnet or with a U, 83 quadrupole couplings lay typically 10% from the measured ones, but small ones can be far off, and in four salts with nearly degenerate d orbitals Fe's Mössbauer splittings were mostly 1.6 to 3 times too large."}, "notes": ["The gradients are for atoms at rest. Vzz is the tensor's principal value of largest size. A coupling is the size of eQVzz/h, for the isotope's tabulated quadrupole moment Q (Stone, IAEA, INDC(NDS)-0833, 2021). A site's number counts its element's sites in the structure's order.", "The remaining notes are on the crystal's structure and ground state.", "r²SCAN puts the magnetic metals Cr, Fe and Co too low in energy beside many of their compounds, so one that has been made can seem unstable, most of all where that element is among its competing phases.", "r²SCAN can give a metal moments that are too large, or that the real one lacks, and can choose the wrong order."], "caution": "Some of these results are doubtful; see the notes after them.", "values": {"sites": {"Cr": {"Vzz_1e21_V_per_m2": 0.68, "asymmetry": 0.77, "isotope": "53Cr", "quadrupole_coupling_size_MHz": 2.46, "highest_NQR_line_MHz": 1.34}, "Al1": {"Vzz_1e21_V_per_m2": 0.18, "asymmetry": 0.57, "Vzz_axis": "at right angles to c", "isotope": "27Al", "quadrupole_coupling_size_MHz": 0.64, "highest_NQR_line_MHz": 0.182}, "Al2": {"Vzz_1e21_V_per_m2": -1.68, "asymmetry": 0.28, "Vzz_axis": "at right angles to c", "isotope": "27Al", "quadrupole_coupling_size_MHz": 5.95, "highest_NQR_line_MHz": 1.76}, "Al3": {"Vzz_1e21_V_per_m2": -1.57, "asymmetry": 0.2, "Vzz_axis": "at right angles to c (towards a neighbouring Al)", "isotope": "27Al", "quadrupole_coupling_size_MHz": 5.56, "highest_NQR_line_MHz": 1.66}, "Al4": {"Vzz_1e21_V_per_m2": -2.19, "asymmetry": 0.5, "isotope": "27Al", "quadrupole_coupling_size_MHz": 7.76, "highest_NQR_line_MHz": 2.23}}}, "structure": {"cell": {"a": 9.642, "c": 5.129}, "sites": [["Cr", "2a", 0, 0, 0], ["Al", "4f", 0.4035, 0.4035, 0], ["Al", "8i", 0.0699, 0.7376, 0], ["Al", "8i", 0.1309, 0.457, 0], ["Al", "8j", 0.1741, 0.1741, 0.2506]], "relaxed_in": "r²SCAN", "starting_structure": "a calculated one from the Open Quantum Materials Database"}, "ground_state": {"method": "r²SCAN", "program": "dft", "energy_above_hull_meV_per_atom": 89, "magnetic_order": "antiferromagnetic"}, "notes_on_the_results": {"notes": ["At Al1, a coarser mesh of k-points changes the gradient by 13%.", "By Löwdin's projections, Al2's p orbital along the axis of Vzz holds 0.77 electrons, and the two across it 0.68 each on average; Al3's p orbital along the axis of Vzz holds 0.73 electrons, and the two across it 0.66 each on average; Al4's p orbital along the axis of Vzz holds 0.75 electrons, and the two across it 0.66 each on average. These counts move charge from anions to cations, so they compare only between sites with like neighbours, and to about 0.03 electron. In our tests an imbalance of under 0.2 electron followed the gradient poorly.", "At Cr, a coarser mesh of k-points may change the gradient by up to a quarter, or by 0.04 × 10²¹ V/m² where it is small.", "The gradients are those of the magnetic state, whose order, uneven filling of the orbitals or slight distortion can give a site a gradient or an asymmetry that the structure's symmetry forbids. Where it makes a site's atoms differ, the largest is given. Vzz runs from −2.19 to −1.98 at Al4. An NQR line leaves out the hyperfine field of that order, which would split it.", "The remaining notes are on the crystal's structure and ground state.", "In its magnetic order, a distortion shifts atoms by up to 0.07 Å, which is averaged out in the structure that is given."]}, "run_times": {"this_property": ["r²SCAN single point with electric field gradients, 2 runs (60 atoms, spin-polarised): 65 s (54 k-points) and 2.9 min (108 k-points) on 16 vCPUs.", "r²SCAN single point (60 atoms, 96 k-points, spin-polarised): 3.0 min on 16 vCPUs (Intel Xeon).", "Together these used 1.8 vCPU-hours."]}}